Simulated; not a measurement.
{"material": "amorphous Si₅₄Al₄₆ oxide", "family": "silicate glasses and oxynitrides", "design": {"base": "Si", "second": "Al", "second_percent": 46, "third": null, "third_percent": 0, "fourth": null, "fourth_percent": 0, "nitrogen": 0}, "nominal_atomic_percent": {"Al": 16.61, "O": 63.9, "Si": 19.49}, "method": "One cell of this glass, which learned potentials quenched from the melt and DFT then relaxed. One cell's values scatter about the glass's. Springs kept the hot anions from pairing. So fast a quench leaves more disorder than a real glass has, and the composition may really crystallise or unmix. VASP then calculated the cells in r²SCAN+rVV10 at one k-point, without spin. A cell counts as relaxed if no force is over 0.15 eV/Å. A learned potential proposes how the ions follow a strain or a field, and directions in which it slides are pinned. That can leave one cell's modulus a fifth too high. The moduli are Voigt's averages, an upper bound. Neighbours are counted within 1.32 times the cation's usual distance to its three nearest anions, and their means are over the cations. The mean bond length averages each kind of bond's median. The formation energy is from the elements' crystals and molecules, whose runs had their own cutoff and k-meshes, with no correction. The electrons' responses are plain r²SCAN's. The spectrum is of independent electrons on a finer mesh, with the empty bands raised by HSE06's shift. Tauc's line is fitted where α is 30,000 to 200,000 per cm, and no gap is given where it ends well below the cells' lowest transitions. The index is at 633 nm, from ε∞ in a finite field, with that spectrum's dispersion.", "check_against_measurements": {"summary": "Against measurements on dense films and bulk glasses of oxides and oxynitrides, this method's mean error, and its root-mean-square error in a change, were: density 1% low and 5% (45 cases); Young's modulus 18% low and 21% (29 cases); index 1% high and 3% (34 cases); dielectric constant κ 3% low and 37% (76 cases); Tauc gap 13% low and 23% (31 cases, and 1 with no value). Over amorphous materials of all sorts, they were 1% high and 2% for 50 bond lengths, and 1% high and 13% for 53 coordination numbers. No formation energy or thermal conductivity was compared.", "properties": {"density": {"bar": "met", "least_change_taken_as_resolved": "12%"}, "Young's modulus": {"bar": "missed, with an error in a change of 21% (23% among films), against a bar of 11% and 64% for predicting no change", "least_change_taken_as_resolved": "26%"}, "refractive index": {"bar": "missed, with an error in a change of 4.1% among films, against a bar of 3.5% and 19% for predicting no change", "least_change_taken_as_resolved": "7%"}, "dielectric constant κ": {"bar": "missed, with an error in a change of 37% (45% among films), against a bar of 15% and 90% for predicting no change", "least_change_taken_as_resolved": "57%"}, "Tauc gap": {"bar": "missed, with an error in a change of 23%, against a bar of 9% and 39% for predicting no change", "least_change_taken_as_resolved": "26%"}, "mean bond length": {"bar": "missed, with an error in a change of 2.7% among films, against a bar of 2% and 22% for predicting no change", "least_change_taken_as_resolved": "4%"}, "mean coordination number": {"bar": "missed, with an error in a change of 13% (15% among films), against a bar of 10% and 69% for predicting no change", "least_change_taken_as_resolved": "17%"}}}, "atoms_in_the_cell": {"Al": 16, "O": 62, "Si": 19}, "density_g_per_cm3": 2.599, "youngs_modulus_gpa": 87.691, "mean_coordination": 4.143, "mean_bond_length_angstrom": 1.703, "formation_energy_ev_per_atom": -3.017, "static_dielectric_constant": 5.308, "refractive_index": 1.554, "tauc_gap_ev": 6.309, "bulk_modulus_gpa": 59.863, "shear_modulus_gpa": 34.913, "electronic_dielectric_constant": 2.384, "hse06_gap_between_levels_at_gamma_ev": 5.85, "failures": [], "structure_from_the_learned_potential": {"cubic_cell_side_angstrom": 10.801, "positions_angstrom": {"Al": [[1.706, 6.621, 4.383], [5.264, 5.044, 0.598], [1.698, 3.188, 9.148], [2.536, 3.748, 1.247], [0.294, 7.593, 9.629], [7.173, 3.485, 7.47], [0.368, 10.691, 9.419], [5.722, 9.075, 1.011], [7.285, 7.209, 7.405], [1.605, 0.876, 0.628], [3.019, 0.962, 8.15], [10.24, 3.058, 2.952], [5.136, 3.926, 3.489], [5.767, 7.528, 9.658], [3.103, 9.146, 9.715], [9.396, 7.72, 3.656]], "O": [[1.346, 1.146, 8.641], [3.192, 8.723, 8.004], [8.603, 7.81, 2.177], [5.145, 8.185, 2.3], [3.979, 0.308, 4.037], [8.824, 6.033, 0.168], [9.48, 2.709, 1.441], [3.493, 3.599, 2.83], [6.789, 4.55, 10.775], [10.658, 0.686, 0.179], [10.535, 6.244, 8.731], [1.177, 8.067, 5.296], [9.34, 10.685, 8.597], [1.816, 10.149, 10.474], [9.893, 8.299, 10.708], [3.39, 0.579, 6.564], [7.05, 8.123, 0.183], [5.686, 3.944, 8.327], [10.751, 6.464, 3.849], [2.216, 0.877, 2.202], [5.674, 10.761, 0.749], [3.156, 6.912, 3.472], [5.685, 6.866, 4.423], [0.261, 9.038, 8.553], [9.928, 9.493, 3.978], [6.695, 10.523, 9.06], [1.113, 3.631, 2.585], [5.764, 8.089, 7.923], [3.392, 2.644, 8.602], [2.539, 5.476, 0.969], [8.595, 6.748, 4.862], [9.46, 4.19, 3.989], [5.648, 1.894, 9.814], [8.205, 1.239, 10.49], [5.846, 0.989, 5.71], [7.348, 3.15, 5.78], [4.138, 6.749, 6.464], [5.246, 5.441, 2.336], [6.214, 2.591, 3.522], [2.185, 2.212, 4.562], [7.159, 6.523, 9.066], [4.814, 4.515, 5.081], [8.832, 0.132, 2.0], [6.678, 5.81, 6.576], [2.066, 7.474, 10.069], [4.266, 3.693, 0.084], [0.204, 3.592, 8.353], [2.328, 4.893, 9.257], [4.657, 8.678, 10.424], [4.544, 6.225, 10.229], [10.387, 1.431, 3.662], [8.0, 0.755, 4.449], [1.898, 4.91, 4.809], [4.762, 9.305, 5.852], [10.457, 10.053, 6.331], [1.516, 10.493, 4.451], [8.607, 8.339, 7.368], [1.843, 2.579, 0.09], [10.016, 5.152, 6.391], [3.99, 0.036, 9.339], [7.819, 1.956, 7.987], [8.547, 4.514, 8.568]], "Si": [[9.663, 5.513, 4.84], [4.523, 0.093, 5.555], [0.5, 9.484, 5.078], [5.475, 0.322, 10.001], [8.619, 7.608, 0.608], [4.717, 6.925, 3.138], [4.356, 8.266, 7.025], [9.747, 9.401, 7.61], [4.767, 3.146, 9.368], [9.256, 1.246, 0.871], [9.258, 0.311, 3.559], [2.821, 6.002, 10.275], [7.872, 5.303, 9.895], [2.165, 3.661, 3.874], [10.17, 4.879, 7.985], [2.46, 0.795, 3.777], [6.882, 1.924, 4.852], [7.951, 0.769, 8.979], [5.323, 5.901, 5.684]]}}, "structure_relaxed_by_dft": {"cubic_cell_side_angstrom": 10.773, "positions_angstrom": {"Al": [[1.694, 6.594, 4.39], [5.262, 5.025, 0.606], [1.699, 3.188, 9.118], [2.526, 3.741, 1.252], [0.3, 7.59, 9.595], [7.158, 3.511, 7.437], [0.355, 10.672, 9.389], [5.699, 9.06, 1.017], [7.268, 7.184, 7.385], [1.599, 0.882, 0.619], [3.001, 0.962, 8.119], [10.212, 3.049, 2.942], [5.127, 3.895, 3.482], [5.752, 7.517, 9.637], [3.084, 9.126, 9.688], [9.372, 7.705, 3.647]], "O": [[1.331, 1.15, 8.605], [3.174, 8.696, 7.98], [8.584, 7.81, 2.17], [5.139, 8.149, 2.298], [3.991, 0.303, 4.015], [8.816, 6.031, 0.173], [9.433, 2.709, 1.441], [3.484, 3.58, 2.83], [6.785, 4.534, 10.761], [10.627, 0.701, 0.172], [10.508, 6.241, 8.708], [1.165, 8.029, 5.318], [9.311, 10.664, 8.568], [1.798, 10.122, 10.447], [9.86, 8.308, 10.656], [3.391, 0.573, 6.541], [7.027, 8.111, 0.18], [5.669, 3.955, 8.3], [10.721, 6.45, 3.833], [2.216, 0.88, 2.189], [5.653, 10.747, 0.756], [3.142, 6.89, 3.481], [5.673, 6.824, 4.431], [0.269, 9.024, 8.513], [9.916, 9.463, 3.964], [6.664, 10.498, 9.022], [1.109, 3.619, 2.586], [5.747, 8.062, 7.897], [3.379, 2.642, 8.566], [2.516, 5.469, 0.974], [8.561, 6.735, 4.85], [9.432, 4.175, 3.976], [5.627, 1.898, 9.786], [8.167, 1.23, 10.46], [5.852, 0.971, 5.708], [7.348, 3.149, 5.753], [4.12, 6.705, 6.461], [5.225, 5.415, 2.341], [6.207, 2.56, 3.501], [2.183, 2.192, 4.564], [7.146, 6.515, 9.05], [4.793, 4.47, 5.078], [8.813, 0.118, 1.989], [6.668, 5.762, 6.575], [2.062, 7.468, 10.045], [4.249, 3.689, 0.085], [0.201, 3.585, 8.342], [2.333, 4.894, 9.22], [4.637, 8.666, 10.399], [4.538, 6.213, 10.217], [10.377, 1.422, 3.641], [7.996, 0.737, 4.446], [1.884, 4.89, 4.817], [4.744, 9.259, 5.818], [10.424, 10.05, 6.304], [1.535, 10.439, 4.432], [8.59, 8.309, 7.339], [1.836, 2.584, 0.086], [9.994, 5.147, 6.373], [3.963, 0.043, 9.315], [7.789, 1.974, 7.963], [8.526, 4.513, 8.541]], "Si": [[9.63, 5.498, 4.825], [4.525, 0.082, 5.536], [0.507, 9.453, 5.072], [5.45, 0.326, 9.976], [8.597, 7.61, 0.601], [4.704, 6.894, 3.143], [4.338, 8.233, 7.003], [9.719, 9.383, 7.581], [4.748, 3.149, 9.336], [9.222, 1.244, 0.865], [9.248, 0.3, 3.546], [2.814, 5.994, 10.255], [7.861, 5.294, 9.876], [2.161, 3.644, 3.879], [10.145, 4.875, 7.964], [2.467, 0.785, 3.764], [6.879, 1.91, 4.84], [7.919, 0.776, 8.943], [5.307, 5.853, 5.687]]}}, "run_times": ["melt and quench on the learned potential PET-MAD-S 1.6, 3 runs (97 atoms): 6,291 to 6,544 s each on 4 vCPUs (AMD EPYC).", "r²SCAN+rVV10 relaxation in VASP, 6 runs (97 atoms): 187 to 283 s each on 16 vCPUs (AMD EPYC, Intel Xeon).", "r²SCAN response to a field in VASP, 4 runs (97 atoms): 554 to 899 s each on 16 vCPUs (AMD EPYC, Intel Xeon).", "r²SCAN+rVV10 force constants in VASP, 4 runs (97 atoms): 357 to 645 s each on 16 vCPUs (AMD EPYC, Intel Xeon).", "r²SCAN+rVV10 elastic constants in VASP, 6 runs (97 atoms): 476 to 868 s each on 16 vCPUs (AMD EPYC, Intel Xeon).", "HSE06 levels in VASP, 4 runs (97 atoms): 97 to 128 s each on 16 vCPUs (AMD EPYC).", "r²SCAN optical spectrum in VASP, 4 runs (97 atoms): 297 to 627 s each on 16 vCPUs (AMD EPYC, Intel Xeon).", "melt and quench on the learned potential PET-MAD-S 1.6 (with VASP's single points, to correct its pressure), 3 runs (97 atoms): 6,417 to 6,493 s each on 4 vCPUs (AMD EPYC).", "r²SCAN response to a field in VASP (again, by damped steps, as the Born charges had missed their sum rule), 2 runs (97 atoms): 1,303 to 1,658 s each on 16 vCPUs (AMD EPYC)."]}